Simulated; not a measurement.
{"formula": "RbAuBr2", "space_group": "R-3m", "property": "refractive index and optical absorption", "method": {"name": "r²SCAN+rVV10 by independent particles, moved to HSE06's gap, without excitons, local fields, phonons or spin–orbit coupling", "program": "dft", "known_error": "In our tests on 54 crystals with direct gaps over 1.2 eV, it missed the refractive index measured below the gap by 3% on average, while Abbe numbers were about a quarter too high, and absorption near the edge was often only half the measured."}, "notes": ["If p, d or f levels of Au form a band edge, spin–orbit coupling mixes them, which can brighten a weak or forbidden transition, though not one that parity forbids, and can shrink the spread between polarisations.", "The onsets rest on HSE06's gap, which is too narrow in such halides, and leave out excitons, which lower a real edge and so take back part of that error. In our tests on five, that gap lay from 1.5 eV under the measured edge of absorption to 0.3 above it.", "The remaining notes are on the crystal's structure and ground state.", "In our tests on compounds of Rh, Ir, Pd, Pt or Au with oxygen or a halogen, the gap in r²SCAN+rVV10 was typically 30 to 50% narrower than HSE06's, which may itself be too wide.", "With spin–orbit coupling a gap in r²SCAN+rVV10 is usually too narrow, so it needn't be nearer the real one than the gap without."], "caution": "Some of these results are doubtful; see the notes after them.", "structure": {"cell": {"a": 5.422, "c": 22.534}, "sites": [["Rb", "3a", 0, 0, 0], ["Au", "3b", 0, 0, 0.5], ["Br", "6c", 0, 0, 0.3938]], "relaxed_in": "r²SCAN+rVV10", "starting_structure": "a calculated one from the Alexandria database"}, "values": {"refractive_index_at_long_wavelengths": 1.61, "electronic_permittivity": 2.59, "refractive_index_at_589_nm": 1.64, "refractive_index_at_589_nm_by_polarisation": {"across c": 1.56, "along c": 1.79}, "birefringence_at_long_wavelengths": 0.209, "birefringence_at_589_nm": 0.228, "abbe_number": 31, "onset_of_direct_absorption_at_1_per_μm_eV": 5.04, "onset_above_band_gap_eV": 0.56, "onset_of_direct_absorption_at_10_per_μm_eV": 5.65, "direct_absorption_at_589_nm_per_μm": 0, "efficiency_of_an_ideal_solar_cell_0.5_μm_thick_by_direct_absorption_percent": 0.0}, "ground_state": {"method": "r²SCAN+rVV10", "program": "dft", "energy_above_hull_meV_per_atom": 164, "magnetic_order": "none"}, "notes_on_the_results": {"notes": ["Every transition is moved up by 0.97 eV, which makes the least direct gap 4.94 eV, as in HSE06. The band gap in HSE06 is 4.48 eV, and without phonons nothing is absorbed between the two.", "The transition across r²SCAN+rVV10's least direct gap, at Γ, is forbidden or nearly so: its Kane energy 2|p|²/m is under 0.01 eV. The first transition at that point whose mean Kane energy is 1 eV or more lies 0.86 eV higher.", "Some polarisation reaches 1 per μm at 5.01 eV, and at 5.10 eV all of them do, a spread of 0.09 eV. By axis, it is first reached at 5.01 eV across c and 5.10 eV along c.", "Up to 12 eV, the mean ε₂, smoothed by 0.1 eV, has peaks of 6.5 at 7.8 eV, 2.5 at 9.0 eV and 2.2 at 10.9 eV.", "Spin–orbit coupling, which is left out, narrows the least direct gap by 0.31 eV, and may move the onsets by as much."]}, "run_times": {"this_property": ["HSE06 single point with band energies (4 atoms, 36 k-points, bands at 2 k-points): 9 s on 16 vCPUs (Intel Xeon).", "r²SCAN+rVV10 single point with independent-particle optics (4 atoms, 108 k-points, 53 bands, k·p interpolation between the k-points): 37 s on 4 vCPUs (Intel Xeon).", "r²SCAN+rVV10 single point with independent-particle optics (4 atoms, 108 k-points, 1 k-point for the optics, 15 empty bands): 15 s on 4 vCPUs (Intel Xeon).", "Together these used 5.9 vCPU-minutes."]}}